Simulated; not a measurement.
{"formula": "Li3PaO4", "space_group": "I4/mmm", "property": "effective masses", "method": {"name": "r²SCAN without spin–orbit coupling or phonons, as the bare bands' conductivity masses, averaged over each edge's carriers at 300 K", "program": "The DFT code and BoltzTraP2 26.3.1"}, "notes": ["A carrier's mass is the harmonic mean over directions.", "The distance to the next band is the least at one k-point, among the states within 0.1 eV of the edge.", "Values are capped at 50 mₑ. A heavier mass is only rough, and the interpolation's noise can make it far too light.", "In reality an actinide's 5f bands are much changed by spin–orbit coupling and by correlation, which are left out, so the figures for any edge that is made of them are only a rough guide.", "Coordinates of k are in the reciprocal axes of the conventional cell.", "The remaining notes are on the crystal's structure and ground state.", "Few compounds of Pa have been made, so a missing competing phase is likelier than usual.", "Where empty 5f levels set the gap, that in r²SCAN can be far narrower than a hybrid functional's, and we haven't tested it against measurement.", "With spin–orbit coupling a gap in r²SCAN is usually too narrow, so it needn't be nearer the real one than the gap without."], "caution": "Some of these results are doubtful; see the notes after them.", "structure": {"cell": {"a": 4.51, "c": 8.389}, "sites": [["Li", "2a", 0, 0, 0], ["Li", "4d", 0, 0.5, 0.25], ["Pa", "2b", 0, 0, 0.5], ["O", "4c", 0, 0.5, 0], ["O", "4e", 0, 0, 0.2564]], "relaxed_in": "r²SCAN", "starting_structure": "a calculated one, made by putting other elements into a structure from the Materials Project or the Crystallography Open Database and relaxing it with the learned potential PET-OMat"}, "values": {"electron_mass_mₑ": 19, "electron_masses_by_direction_mₑ": {"in the ab plane": 14, "along c": "over 50"}, "electron_density_of_states_mass_mₑ": 19, "effective_density_of_conduction_states_at_300_K_per_cm3": 2.1e+21, "conduction_bottom_at": "zone-boundary point k = (0.5, 0.5, 0.5)", "distance_to_the_next_conduction_band_eV": 0.12, "hole_mass_mₑ": 1.8, "hole_masses_by_direction_mₑ": {"in the ab plane": 3.5, "along c": 0.92}, "hole_density_of_states_mass_mₑ": 2.3, "effective_density_of_valence_states_at_300_K_per_cm3": 8.6e+19, "valence_top_at": "zone-boundary point k = (0, 0, 1)", "distance_to_the_next_valence_band_eV": 0.94}, "ground_state": {"method": "r²SCAN", "program": "dft", "energy_above_hull_meV_per_atom": 0, "magnetic_order": "none"}, "notes_on_the_results": {"notes": ["Electrons, whose edge lies at the zone-boundary point k = (0.5, 0.5, 0.5): 14.1 mₑ in the ab plane and 59 along c, with a harmonic mean of 18.8. Their density-of-states mass, with all bands and valleys, is 19.4 mₑ. At the edge's own wavevector, the next band lies 0.14 eV higher. Among the states within 0.1 eV of the edge, that vertical distance falls to about 0.12 eV."], "on_the_method": {"known_error": "We have no test on bands as narrow as its electrons', whose masses depend strongly on the functional, and whose real carriers often hop as small polarons."}}, "run_times": {"this_property": ["r²SCAN single point with band energies, 5 runs (8 atoms, 5×5×5 k-mesh): from 4 s (bands at 156 k-points) to 8 s (bands at 320 k-points) on 4 vCPUs (AMD EPYC), summing to 30 s.", "BoltzTraP2, band interpolation and Boltzmann transport (8 atoms, 5 bands, 289 irreducible k-points): 9 s on 4 vCPUs (Intel Xeon).", "Together these used 2.6 vCPU-minutes."]}}